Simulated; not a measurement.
{"conductor": "NiAl (CsCl type)", "boundary": "Σ3 (112)[1-10] symmetric tilt boundary", "disorientation_deg": 60.0, "guest": "Ta in place of Ni", "series": ["The resistance that guests add to the Σ3 (112)[1-10] symmetric tilt boundary of NiAl (CsCl type)", "The resistance that Ta adds to conductors' grain boundaries"], "method": "Landauer transmission at zero bias between two semi-infinite perfect crystals, from plane-wave PAW DFT in our DFT code, in r²SCAN, PBEsol and LAK (the meta-GGA of Lebeda, Aschebrock and Kümmel), all on one structure. The junction's potential comes from a slab of 86 atoms, with about 15 Å or more of each crystal, k-points that span 38 Å or more, a Gaussian smearing of 0.1 eV and no search for lower electronic states. Each crystal's potential comes from a bulk run of its own. The plane waves fade out smoothly around 480 eV in r²SCAN, 360 eV in PBEsol and 570 eV in LAK. The conductance per area, G, is averaged over the electrons' energies at 300 K, with the atoms at rest, and is summed over 970 inequivalent k-points in r²SCAN, which the program refined. With G₁ and G₂ the perfect crystals' ballistic conductances, the specific resistance is 1/G − (1/G₁ + 1/G₂)/2, a formula that takes the arriving electrons' directions to be randomised. 1 fΩ m² is 10⁻¹⁵ Ω m². Those sizes and methods are of the cell with 4.98 guests per nm². The clean boundary has the same cutoffs, in its own repeat.", "structure_found_by": "The clean boundary is flat, ordered and at 0 K. 1,011 trials on interatomic potentials, ranked by the learned potential PET-MAD, proposed its forms, at the crystal's own composition. r²SCAN relaxed the best in a periodic bicrystal, whose boundaries are about 13 Å apart, and this is the lowest that ended soundly, or the simplest that ties with it. It was then set between two perfect crystals at r²SCAN's lattice, which were held at the offset of that bicrystal's grains, and r²SCAN relaxed the 20 Å between them again, in a slab with about 7 Å or more of each. At 1.24 guests per nm², a learned potential proposed the guest's sites, r²SCAN relaxed 4 of them, and the lowest sound one was taken. Each denser cell starts from that site in a smaller repeat, with no new search, so it needn't be the lowest form at its coverage, and whether it would form wasn't calculated. Every cell was relaxed as a bicrystal with guests at one of its two boundaries, whose grains could part and slide, and then between perfect crystals as the clean one was. The guests are an ordered array, and not a random one. The dilute guest had no moment over 0.1 μB, so no cell has spin.", "tests": "On 15 ordered grain boundaries in 11 conductors, 25 Å of each crystal in the slab changed the resistance by at most 0.5%. Relaxing a region about 10 Å thicker around each of those boundaries changed its resistance by at most 2%. As a second code, SIESTA with TBtrans repeated 200 of our smaller ordered boundaries in PBEsol, on the same structures and by the same formula. Of those, 95 had a guest, and 183 were drawn at random. It gave no result on 2 more. Our DFT code's whole resistance differed from SIESTA's by a median 1.3%, and by at most 20%. In seven null tests, in which the guest was the host's own atom in a shaken supercell, the resistance came within 1.5% of the clean boundary's, and our margin for a real change is twice that. Without the refined run, what the guests add in the main method moved by a median 0.2% of the clean boundary's resistance, and by at most 3%, in 51 cells of 19 cases. A null test at copper's coherent twin was then 3.6% off, so without that run the margin is 7% at a boundary that reflects under a tenth.", "lab_check": "We found no usable measurement of what a known amount of an impurity adds to a boundary's resistance. On elemental metals' clean boundaries this method missed its lab check, as in earlier studies, since real polycrystals resisted up to several times as much.", "the_dilute_site": {"about": "In r²SCAN, PBEsol and RPBE, on r²SCAN's structures, scaled to each method's lattice, at a fixed length and at 0 K. A negative energy favours the boundary over the guest's lowest such site in the bulk. That form was also relaxed in a larger cell, of 432 sites, and these energies count from there. In 20 tests, twice the area moved such an energy by about 0.04 eV on average (3 to 6% of the mean size), and by 0.2 eV at most. The lab check above isn't of these energies.", "sort": "in place of Ni", "distance_from_the_boundary's_plane_A": 0.0}, "by_coverage": [{"guests_per_nm2": 1.24, "guests'_spacing_along_their_rows_and_between_those_A": [9.5, 8.5], "doubts": ["Some of these results are doubtful; see the notes after them."], "results": {"r²SCAN": {"specific_resistance_fOhm_m2": 0.639, "conductance_per_fOhm_m2": 0.6266, "perfect_crystal's_ballistic_conductance_per_fOhm_m2": 1.05, "percent_of_channels_reflected": 40.1, "program's_estimate_of_the_k_sum's_error_in_the_conductance_percent": 0.7}, "PBEsol": {"specific_resistance_fOhm_m2": 0.629, "conductance_per_fOhm_m2": 0.6322, "perfect_crystal's_ballistic_conductance_per_fOhm_m2": 1.05, "percent_of_channels_reflected": 39.8, "program's_estimate_of_the_k_sum's_error_in_the_conductance_percent": 0.7}, "LAK": {"specific_resistance_fOhm_m2": 0.654, "conductance_per_fOhm_m2": 0.6208, "perfect_crystal's_ballistic_conductance_per_fOhm_m2": 1.04, "percent_of_channels_reflected": 40.6, "program's_estimate_of_the_k_sum's_error_in_the_conductance_percent": 0.8}}, "clean_boundary's_specific_resistance_fOhm_m2": {"r²SCAN": 0.291, "PBEsol": 0.281, "LAK": 0.306}, "added_resistance_fOhm_m2": {"r²SCAN": 0.349, "PBEsol": 0.349, "LAK": 0.347}, "added_as_percent_of_the_clean": {"r²SCAN": 120, "PBEsol": 124, "LAK": 114}, "agreement": "All 3 methods with a value have it raise the resistance, by 114% to 124%.", "in_r²SCAN": {"guest's_neighbours_within_1.25_times_its_shortest_bonds_A": {"Al": [2.54, 2.66, 2.66, 2.68, 2.72, 2.72, 2.72, 2.72], "Ni": [2.73, 2.73, 2.73, 2.73, 3.03, 3.04]}, "widening_over_the_clean_boundary_A": 0.08, "grains'_slide_from_the_start_A": 0.0, "largest_change_in_a_distance_under_3.5_A_from_the_start_A": 0.02, "guest's_Bader_charge_e": -1.04}, "notes_on_the_results": {"doubts": ["In r²SCAN and PBEsol and LAK this cell or the clean one lacks the second, refined self-consistent run, so their difference is less sure."]}}, {"guests_per_nm2": 2.49, "guests'_spacing_along_their_rows_and_between_those_A": [6.4, 6.3], "doubts": ["Some of these results are doubtful; see the notes after them."], "results": {"r²SCAN": {"specific_resistance_fOhm_m2": 0.73, "conductance_per_fOhm_m2": 0.5937, "perfect_crystal's_ballistic_conductance_per_fOhm_m2": 1.05, "percent_of_channels_reflected": 43.3, "program's_estimate_of_the_k_sum's_error_in_the_conductance_percent": 0.7}, "PBEsol": {"specific_resistance_fOhm_m2": 0.712, "conductance_per_fOhm_m2": 0.6005, "perfect_crystal's_ballistic_conductance_per_fOhm_m2": 1.05, "percent_of_channels_reflected": 42.7, "program's_estimate_of_the_k_sum's_error_in_the_conductance_percent": 0.7}, "LAK": {"specific_resistance_fOhm_m2": 0.748, "conductance_per_fOhm_m2": 0.5865, "perfect_crystal's_ballistic_conductance_per_fOhm_m2": 1.05, "percent_of_channels_reflected": 43.9, "program's_estimate_of_the_k_sum's_error_in_the_conductance_percent": 0.7}}, "clean_boundary's_specific_resistance_fOhm_m2": {"r²SCAN": 0.291, "PBEsol": 0.281, "LAK": 0.306}, "added_resistance_fOhm_m2": {"r²SCAN": 0.439, "PBEsol": 0.431, "LAK": 0.442}, "added_as_percent_of_the_clean": {"r²SCAN": 151, "PBEsol": 154, "LAK": 145}, "agreement": "All 3 methods with a value have it raise the resistance, by 145% to 154%.", "in_r²SCAN": {"guest's_neighbours_within_1.25_times_its_shortest_bonds_A": {"Al": [2.53, 2.67, 2.67, 2.68, 2.7, 2.7, 2.7, 2.7], "Ni": [2.73, 2.73, 2.73, 2.73, 3.06, 3.06]}, "widening_over_the_clean_boundary_A": 0.17, "grains'_slide_from_the_start_A": 0.0, "largest_change_in_a_distance_under_3.5_A_from_the_start_A": 0.36, "guest's_Bader_charge_e": -1.07}, "notes_on_the_results": {"doubts": ["In r²SCAN and PBEsol and LAK this cell or the clean one lacks the second, refined self-consistent run, so their difference is less sure."]}}, {"guests_per_nm2": 4.98, "guests'_spacing_along_their_rows_and_between_those_A": [4.0, 5.0], "doubts": ["Some of these results are doubtful; see the notes after them."], "results": {"r²SCAN": {"specific_resistance_fOhm_m2": 1.23, "conductance_per_fOhm_m2": 0.4584, "perfect_crystal's_ballistic_conductance_per_fOhm_m2": 1.05, "percent_of_channels_reflected": 56.2, "program's_estimate_of_the_k_sum's_error_in_the_conductance_percent": 0.7}, "PBEsol": {"specific_resistance_fOhm_m2": 1.2, "conductance_per_fOhm_m2": 0.4642, "perfect_crystal's_ballistic_conductance_per_fOhm_m2": 1.05, "percent_of_channels_reflected": 55.8, "program's_estimate_of_the_k_sum's_error_in_the_conductance_percent": 0.7}, "LAK": {"specific_resistance_fOhm_m2": 1.23, "conductance_per_fOhm_m2": 0.4567, "perfect_crystal's_ballistic_conductance_per_fOhm_m2": 1.05, "percent_of_channels_reflected": 56.4, "program's_estimate_of_the_k_sum's_error_in_the_conductance_percent": 0.7}}, "clean_boundary's_specific_resistance_fOhm_m2": {"r²SCAN": 0.291, "PBEsol": 0.281, "LAK": 0.306}, "added_resistance_fOhm_m2": {"r²SCAN": 0.935, "PBEsol": 0.922, "LAK": 0.928}, "added_as_percent_of_the_clean": {"r²SCAN": 322, "PBEsol": 328, "LAK": 303}, "agreement": "All 3 methods with a value have it raise the resistance, by 303% to 328%.", "in_r²SCAN": {"guest's_neighbours_within_1.25_times_its_shortest_bonds_A": {"Al": [2.46, 2.5, 2.68, 2.68, 2.77, 2.77, 2.77, 2.77], "Ni": [2.73, 2.73, 2.74, 2.74]}, "widening_over_the_clean_boundary_A": 0.36, "grains'_slide_from_the_start_A": 0.04, "largest_change_in_a_distance_under_3.5_A_from_the_start_A": 0.24, "guest's_Bader_charge_e": -1.32}, "notes_on_the_results": {"doubts": ["In r²SCAN and PBEsol and LAK this cell or the clean one lacks the second, refined self-consistent run, so their difference is less sure."]}}], "the_boundary": {"about": "In r²SCAN, for the clean boundary in the periodic bicrystal. A bond joins unlike atoms within 3.1 Å. An atom is disturbed if its neighbours lie, as a root mean square, over a tenth of the shortest bond from their places in either grain.", "lattice_constants_A": [2.864, 2.864, 2.864], "energy_J_m2": 0.427, "excess_volume_A3_per_A2": 0.12, "repeat's_area_A2": 20.1, "the_boundary's_plane_is": "a mirror", "disturbed_atoms_per_nm2": 29.9, "net_bonds_missing_per_nm2": 10.0, "shortest_distances_A": {"bicrystal": {"Al–Al": 2.61, "Al–Ni": 2.43, "Ni–Ni": 2.52}, "bulk": {"Al–Al": 2.86, "Al–Ni": 2.48, "Ni–Ni": 2.86}}}, "structure_at_4.98_guests_per_nm2": {"guest's_place_among_the_atoms_between_counted_from_0": 16, "repeat_in_the_plane_A": [[4.05, 0.0, 0.0], [0.0, 4.9602, 0.0]], "lower_crystal": {"fills_the_heights_below_A": 2.97, "vectors_A": [[4.05, 0.0, 0.0], [0.0, 4.9602, 0.0], [-2.025, 1.6534, 1.1691]], "atoms_A": [["Ni", 3.038, 0.032, 4.724], ["Al", 3.038, 0.858, 7.062]]}, "atoms_between_A": [["Al", 1.013, 0.856, 3.556], ["Ni", 1.013, 3.331, 3.559], ["Al", 3.038, 2.511, 4.727], ["Ni", 3.038, 0.03, 4.718], ["Al", 1.013, 4.17, 5.89], ["Ni", 1.013, 1.697, 5.892], ["Al", 3.038, 0.859, 7.054], ["Ni", 3.038, 3.35, 7.065], ["Ni", 1.013, 0.026, 8.216], ["Al", 1.013, 2.524, 8.249], ["Ni", 3.038, 1.668, 9.354], ["Al", 3.038, 4.14, 9.43], ["Al", 1.013, 0.812, 10.503], ["Ni", 1.013, 3.312, 10.726], ["Al", 3.038, 2.43, 11.712], ["Ni", 3.038, 4.909, 11.827], ["Ta", 1.013, 1.211, 13.154], ["Al", 1.013, 3.714, 13.163], ["Ni", 3.037, 4.899, 14.489], ["Al", 3.038, 2.418, 14.602], ["Ni", 1.013, 3.293, 15.593], ["Al", 1.013, 0.792, 15.804], ["Al", 3.038, 4.117, 16.883], ["Ni", 3.038, 1.643, 16.956], ["Al", 1.013, 2.496, 18.063], ["Ni", 1.012, 4.959, 18.092], ["Ni", 3.037, 3.321, 19.246], ["Al", 3.037, 0.831, 19.256], ["Al", 1.012, 4.14, 20.42], ["Ni", 1.012, 1.667, 20.418], ["Al", 3.037, 2.48, 21.583], ["Ni", 3.037, -0.002, 21.593], ["Al", 1.012, 0.823, 22.754], ["Ni", 1.012, 3.297, 22.75]], "upper_crystal": {"fills_the_heights_above_A": 23.339, "vectors_A": [[-4.05, 0.0, 0.0], [0.0, -4.9602, 0.0], [2.025, -1.6534, 1.1691]], "atoms_A": [["Ni", 3.037, 1.648, 16.909], ["Al", 3.037, 0.822, 19.247]]}}, "run_times": ["r²SCAN relaxation between two leads, in our DFT code (58 atoms): 12 s on one H200.", "r²SCAN relaxation of a bicrystal and its third vector, in our DFT code, 2 runs (88 to 176 atoms): 83 to 146 s each on 32 vCPUs (Intel Xeon).", "r²SCAN relaxation of a bicrystal and its third vector, in our DFT code, 2 runs (88 to 176 atoms): 11 s each on one H200.", "r²SCAN relaxation between two leads, in our DFT code, 3 runs (58 to 232 atoms): 83 to 266 s each on 32 vCPUs (AMD EPYC, Intel Xeon).", "r²SCAN transmission in our DFT code, 2 runs (86 to 344 atoms): 40 to 333 s each on one H100.", "PBEsol transmission in our DFT code (344 atoms): 262 s on one H100.", "LAK transmission in our DFT code (344 atoms): 1,024 s on one H100.", "PBEsol transmission in our DFT code, 3 runs (86 to 172 atoms): 757 to 1,078 s each on 32 vCPUs (AMD EPYC, Intel Xeon).", "LAK transmission in our DFT code, 3 runs (86 to 172 atoms): 248 to 4,332 s each on 32 vCPUs (AMD EPYC, Intel Xeon).", "r²SCAN transmission in our DFT code, 2 runs (86 to 172 atoms): 581 to 2,876 s each on 32 vCPUs (Intel Xeon).", "r²SCAN relaxation of a bicrystal and its third vector, in our DFT code, 2 runs (44 atoms): 21 to 65 s each on 16 vCPUs (AMD EPYC)."]}